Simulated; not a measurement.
{"formula": "Hf2V2Ru", "space_group": "I4/mmm", "property": "relaxed structure and formation energy", "method": {"name": "r²SCAN", "program": "dft", "known_error": "On magnetic metals in our tests, it missed measured formation enthalpies by 0.08 eV per atom and volumes by 2% on average. Its competing phases and elements may have used any of our builds. Put on one zero, their energies agreed within 0.13 meV per atom in nine of ten, but about one magnetic run in fifty ended in another state."}, "notes": ["A learned potential took the relaxation's first steps, and DFT finished it. No distortion of lower symmetry was looked for, except any that an order of spins or orbitals brings, so the crystal may be unstable against one.", "The values with spin–orbit coupling rest on a further run, with no atom moved and the spins started along c. All the others leave it out.", "The hull is built from a list of measured and predicted phases of these elements, in the same method. Most of those were relaxed by a learned potential and then loosely by DFT, which in a few left the potential's cell as it was.", "In our tests the cohesive energies of 22 transition metals missed by 0.4 eV per atom on average, and a compound carries its elements' errors in proportion.", "The states at the Fermi level are averaged over about 0.1 eV.", "The formation energy is relative to hcp Hf, bcc V and hcp Ru.", "Our list of phases has no other structure of this formula, so none was compared.", "r²SCAN can give a metal moments that are too large, or that the real one lacks, and can choose the wrong order.", "r²SCAN's large moments on V made several metals' volumes over 5% too large in our tests."], "caution": "Some of these results are doubtful; see the notes after them.", "structure": {"cell": {"a": 3.227, "c": 16.312}, "sites": [["Hf", "4e", 0, 0, 0.4012], ["V", "4e", 0, 0, 0.2058], ["Ru", "2a", 0, 0, 0]], "relaxed_in": "r²SCAN", "before_relaxation": {"source": "a guess, made by putting other elements into a known structure and scaling its cell", "space_group": "I4/mmm", "cell": {"a": 3.204, "c": 15.938}, "sites": [["Hf", "4e", 0, 0, 0.4003], ["V", "4e", 0, 0, 0.2087], ["Ru", "2a", 0, 0, 0]]}}, "values": {"formation_energy_eV_per_atom": -0.337, "energy_above_hull_meV_per_atom": 44, "cohesive_energy_eV_per_atom": 6.01, "band_gap_eV": 0.0, "states_at_fermi_level_per_eV_per_atom": 0.55, "unenhanced_sommerfeld_coefficient_mJ_per_K2_per_mol_of_atoms": 1.31, "density_g_per_cm3": 10.95, "volume_Å3_per_atom": 16.99, "magnetic_order": "antiferromagnetic", "kind_of_order_is_decided_in_this_method": true, "net_moment_μB_per_formula_unit": 0.0, "formation_energy_with_spin_orbit_eV_per_atom": -0.345, "band_gap_with_spin_orbit_eV": 0.0, "states_at_fermi_level_with_spin_orbit_per_eV_per_atom": 0.56, "dimensions_of_bonding": 3, "is_polar": false, "nearest_neighbours_Å": {"V–V": 2.7, "Hf–Ru": 2.79}, "neighbours": {"Hf": "4 Ru at 2.79 Å, 5 V (4 at 2.87 and 1 at 3.19 Å) and 5 Hf (1 at 3.22 and 4 at 3.23 Å)", "V": "8 V (4 at 2.70 and 4 at 3.23 Å) and 5 Hf (4 at 2.87 and 1 at 3.19 Å)", "Ru": "8 Hf at 2.79 Å and 4 Ru at 3.23 Å"}, "shortest_distances_of_other_pairs_Å": {"V–Ru": 3.36}, "lowest_mixture_of_other_formulas": [{"formula": "Hf2V3Ru", "space_group": "R-3m", "share_of_atoms": 0.8, "formation_energy_eV_per_atom": -0.333, "structure_is_from": "Alexandria"}, {"formula": "HfRu", "space_group": "Pm-3m", "share_of_atoms": 0.133, "formation_energy_eV_per_atom": -0.864, "structure_is_from": "the Materials Project"}, {"formula": "Hf", "share_of_atoms": 0.067}], "energy_above_that_mixture_meV_per_atom": 44}, "notes_on_the_results": {"notes": ["In its magnetic order, a distortion strains the crystal by up to 0.8%, which is averaged out in the structure that is given."]}, "run_times": {"relaxation_and_ground_state": ["The learned potential PET-OMat, first guess at the structure, which DFT may not use (5 atoms): 8 s on 4 vCPUs (AMD EPYC).", "r²SCAN single point, 24 runs: from 4 s (5 atoms, 512 k-points, light settings) to 30 s (5 atoms, 1,125 k-points, spin-polarised) on 4 vCPUs (AMD EPYC), summing to 6.2 min.", "r²SCAN single point, 3 runs (10 atoms): from 15 s (288 k-points, spin-polarised, light settings) to 31 s (540 k-points, spin-polarised) on 16 vCPUs (AMD EPYC), summing to 62 s.", "r²SCAN relaxation, 6 runs (5 atoms): from 17 s (512 k-points, 8 steps) to 64 s (512 k-points, spin-polarised, 12 steps) on 4 vCPUs (AMD EPYC), summing to 4.2 min.", "r²SCAN relaxation (10 atoms, 224 k-points, spin-polarised, 9 steps): 41 s on 16 vCPUs (AMD EPYC).", "r²SCAN single point with band energies (10 atoms, 540 k-points, bands at 228 k-points, spin-polarised): 46 s on 16 vCPUs (AMD EPYC).", "r²SCAN single point with density of states (10 atoms, 189 k-points, 1,512-point k-mesh for the density of states, spin-polarised): 23 s on 16 vCPUs (AMD EPYC).", "r²SCAN+SOC single point with density of states (10 atoms, 189 k-points, 1,512-point k-mesh for the density of states): 77 s on 16 vCPUs (AMD EPYC).", "Together these used 1.8 vCPU-hours."]}}